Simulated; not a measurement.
{"formula": "Rh3AgZn4", "space_group": "P4/mmm", "property": "orbital make-up of the electronic states", "method": {"name": "r²SCAN, with Löwdin's projections of the states", "program": "our DFT code", "known_error": "In our tests on 61 crystals, our DFT code and VASP agreed within 0.05 eV on a centre and 1 point on a share nine times in ten, but another choice of orbitals often changes a share by 10 to 60% of itself, and typically moves a centre by 0.1 eV, or by 0.3 for an early metal's d and 0.7 for a metal's p."}, "notes": ["Our DFT code projects the states on free atoms' orbitals, made orthogonal by Löwdin's method, and our own script averages over energy, so counts and shares are approximate.", "A shell's centre is the mean energy of the middle 80% of its filled states, over all its element's atoms, and its marks are the means around their 10% and 90% points. Its count includes its share of the bonds, so a formally empty shell has one too.", "In our tests against measurement (in arXiv:1505.05245 and arXiv:2007.11150), r²SCAN put the d states of Zn and Cd 1.6 to 3.2 eV too high.", "Energies are from the Fermi level, and states are counted down to −12 eV, or −17 for Zn 3d. A shell may have gaps between its marks, so its centre is a mean and needn't be a level. Weight in a distant band can pull a mark far out, and the centre too.", "Densities of states are of both spins, and are converged to about 5%, except beside narrow peaks and in dips. Those at the Fermi level are averaged over about 0.1 eV, so beside a steep edge they take in its tail.", "The rest of the states lies in shells that aren't named, such as most elements' outer s, or in no orbital, as between the atoms. Most metals' empty p shells aren't projected on, so their neighbours' counts and shares take in part of that weight."], "caution": "The crystal's structure or ground state is in some doubt; see the notes after the results.", "values": {"filled_shells": {"Rh 4d": {"electrons_per_atom": 8.8, "centre_eV": -2.06, "lower_mark_eV": -4.8, "upper_mark_eV": -0.6}, "Ag 4d": {"electrons_per_atom": 9.9, "centre_eV": -5.41, "lower_mark_eV": -7.0, "upper_mark_eV": -4.2}, "Zn 3d": {"electrons_per_atom": 10.0, "centre_eV": -7.03, "lower_mark_eV": -7.6, "upper_mark_eV": -6.1}}, "states_at_the_fermi_level_per_eV_per_atom": 0.36, "mean_states_per_eV_per_atom_in_ranges_from_the_fermi_level": {"−1.5 to 0 eV": 0.98, "−0.3 to 0 eV": 0.39, "0 to 0.3 eV": 0.29, "0 to 1.5 eV": 0.28}, "shares_at_the_fermi_level_percent": {"Rh 4d": 67, "Zn 3d": 2, "Ag 4d": 1, "the rest": 30}, "states_at_the_fermi_level_per_eV_per_atom_of_its_element": {"Rh 4d": 0.63, "Ag 4d": 0.03, "Zn 3d": 0.014}}, "structure": {"cell": {"a": 3.042, "c": 11.955}, "sites": [["Rh", "1a", 0, 0, 0], ["Rh", "2g", 0, 0, 0.2456], ["Ag", "1b", 0, 0, 0.5], ["Zn", "2h", 0.5, 0.5, 0.1206], ["Zn", "2h", 0.5, 0.5, 0.3582]], "relaxed_in": "r²SCAN", "starting_structure": "a calculated one from the Alexandria database"}, "ground_state": {"method": "r²SCAN", "program": "our DFT code", "energy_above_hull_meV_per_atom": 26, "magnetic_order": "none"}, "notes_on_the_results": {"notes": ["Within 1.5 eV of the Fermi level the density of states, per eV and atom and averaged over about 0.1 eV, is highest (1.35) at −0.65 eV. It stays above half of that from −2.98 to −0.38 eV, which reaches beyond those 1.5 eV. Within 1.5 eV of the Fermi level it is lowest (0.21) at +0.50 eV.", "The remaining notes are on the crystal's structure and ground state.", "The crystal lies 26 meV per atom above another structure of this formula, one built by analogy with a form of MgRh₃Zn₄, in space group P4/mmm too but with its atoms arranged differently."]}, "run_times": {"this_property": ["Our DFT code, r²SCAN single point with density of states (8 atoms, 432 k-points, 2,904-point k-mesh for the density of states): 13 s on 16 vCPUs (AMD EPYC)."]}}